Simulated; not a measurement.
{"formula": "MgCdS2", "space_group": "C2/m", "property": "band gap under pressure", "method": {"name": "r²SCAN, from cells of slightly less and more volume with the shape and atoms relaxed, at 0 K", "program": "dft", "known_error": "In our tests of r²SCAN on nine mostly stiff crystals without moments, the gap's dE/d ln V was on average 1.0 eV from the measured one and its dE/dP 7 meV per GPa, though a soft crystal's error per GPa can be many times that."}, "notes": ["The remaining notes are on the crystal's structure and ground state.", "The gap in r²SCAN is typically 20 to 30% too narrow, by our tests."], "caution": "Some of these results are doubtful; see the notes after them.", "values": {"gap_slope_with_pressure_meV_per_GPa": null, "gap_slope_with_log_volume_eV": null, "least_direct_gap_slope_with_log_volume_eV": -1.97, "hydrostatic_bulk_modulus_GPa": 62.8}, "structure": {"cell": {"a": 13.36, "b": 4.352, "c": 7.514, "beta": 123.77}, "sites": [["Mg", "4i", 0.1261, 0, 0.4573], ["Cd", "4i", 0.3753, 0, 0.0395], ["S", "4i", 0.1158, 0, 0.779], ["S", "4i", 0.3664, 0, 0.6948]], "relaxed_in": "r²SCAN", "starting_structure": "a calculated one from the Alexandria database"}, "ground_state": {"method": "r²SCAN", "program": "dft", "energy_above_hull_meV_per_atom": 74, "band_gap_eV": 2.51, "magnetic_order": "none"}, "notes_on_the_results": {"notes": ["With 2% less and more volume (steps of 0.02 in ln V), and the shape and atoms relaxed, the pressure changes by +1.31 and −1.20 GPa, which is a bulk modulus of 62.8 GPa. Each 1% of volume changes a by 0.41%, b by 0.25% and c by 0.28%, and the angles too.", "The r²SCAN gap changes by +15 meV when squeezed and by −29 meV when stretched. Those make no single slope, as the top of the valence bands moves to another k-point when stretched. The squeezed side alone gives a dE/d ln V of −0.76 eV and the stretched side −1.45, and neither counts as a result.", "The least direct gap changes by +39 meV when squeezed and by −40 meV when stretched, so its dE/d ln V is −1.97 eV and its dE/dP is 31.4 meV per GPa.", "The remaining notes are on the crystal's structure and ground state.", "Another structure of this formula, one built by analogy in space group P-4m2, lies 56 meV per atom below the crystal."]}, "run_times": {"this_property": ["r²SCAN relaxation in a fixed cell, 7 runs (8 atoms, 225 k-points): from 4 s (1 step) to 23 s (4 steps) on 16 vCPUs, summing to 1.7 min.", "r²SCAN single point with band energies, 3 runs (8 atoms, 48 k-points): from 12 s (bands at 65 k-points) to 14 s (bands at 62 k-points) on 4 vCPUs (Intel Xeon), summing to 39 s.", "Together these used 30 vCPU-minutes."]}}